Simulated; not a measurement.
{"formula": "HoCo4B4", "space_group": "P4_2/nmc", "property": "Bader charges", "method": {"name": "r²SCAN, with Bader's analysis of the density", "program": "our DFT code", "known_error": "In our tests on ten compounds of lanthanides with 4f in the core, our DFT code's charge on the lanthanide was 0.03 to 0.08 e higher than VASP's, and no other element's differed by more."}, "notes": ["A Bader charge is not an oxidation state: in a salt it's usually smaller, and in an alloy it also counts how the atoms share the space.", "Our own script averages the atoms' charges, and gives any maximum of the density on a bond between two like atoms of a non-metal or metalloid to those atoms.", "Electrons between the atoms, as in an electride, count as an atom's unless the density has a maximum there.", "The remaining notes are on the crystal's structure and ground state.", "A real form can lie above another if it is made at high pressure or temperature. DFT can also misrank two forms, as r²SCAN puts rutile above anatase, and hcp Co above bcc.", "Ho is calculated as trivalent, with its 4f electrons held in the core, so their moment and levels are left out. Its PAW file is pslibrary's, regenerated with an added f projector that was set by agreement with VASP.", "r²SCAN puts the magnetic metals Cr, Fe and Co too low in energy beside many of their compounds, so one that has been made can seem unstable, most of all where that element is among its competing phases.", "r²SCAN can give a metal moments that are too large, or that the real one lacks, and can choose the wrong order."], "caution": "The crystal's structure or ground state is in some doubt; see the notes after the results.", "structure": {"origin_choice": 2, "cell": {"a": 4.982, "c": 6.907}, "sites": [["Ho", "2a", 0.75, 0.25, 0.75], ["Co", "8g", 0.25, 0.5044, 0.6153], ["B", "8g", 0.25, 0.0743, 0.9099]], "relaxed_in": "r²SCAN", "starting_structure": "a calculated one from the Materials Project"}, "values": {"mean_charges_e": {"Ho": 1.7, "Co": 0.0, "B": -0.42}, "mean_basin_volumes_Å3": {"Ho": 12.9, "Co": 10.1, "B": 8.1}}, "ground_state": {"method": "r²SCAN", "program": "our DFT code", "energy_above_hull_meV_per_atom": 8, "magnetic_order_without_4f_moments": "antiferromagnetic", "kind_of_order_is_decided_in_this_method": false}, "notes_on_the_results": {"notes": ["The remaining notes are on the crystal's structure and ground state.", "The crystal lies 8 meV per atom above another structure of this formula, one built by analogy with a form of SmCo₄B₄, in space group P4_2/n.", "The magnetic order is undecided, since the lowest states are too close to rank with confidence.", "In its magnetic order, a distortion shifts atoms by up to 0.01 Å, which is averaged out in the structure that is given."]}, "run_times": {"this_property": ["Our DFT code, r²SCAN single point with Bader charges (36 atoms, 256 k-points, spin-polarised): 79 s on 16 vCPUs (AMD EPYC)."]}}